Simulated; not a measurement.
{"formula": "Cs4Au2BiSb", "space_group": "Amm2", "property": "effective masses", "method": {"name": "r²SCAN+rVV10 without spin–orbit coupling or phonons, as the bare bands' conductivity masses, averaged over each edge's carriers at 300 K", "program": "The DFT code and BoltzTraP2 26.3.1", "known_error": "In our tests against HSE06 with spin–orbit coupling, r²SCAN's mean masses were 8% off for the electrons of 12 semiconductors and 13% off for the holes of nine, which were mostly too light."}, "notes": ["A carrier's mass is the harmonic mean over directions.", "The distance to the next band is the least at one k-point, among the states within 0.1 eV of the edge.", "Spin–orbit coupling on its heavy atoms can change the masses markedly.", "Coordinates of k are in the reciprocal axes of the conventional cell."], "caution": "Some of these results are doubtful; see the notes after them.", "values": {"electron_mass_mₑ": 0.72, "electron_masses_by_direction_mₑ": {"along c": 0.44, "along a": 0.86, "along b": 1.4}, "electron_density_of_states_mass_mₑ": 1.4, "effective_density_of_conduction_states_at_300_K_per_cm3": 4.3e+19, "conduction_bottom_at": "near k = (0.1, 1, 0)", "distance_to_the_next_conduction_band_eV": 0.59, "hole_mass_mₑ": 1.8, "hole_masses_by_direction_mₑ": {"along b": 0.96, "along a": 3.0, "along c": 3.1}, "hole_density_of_states_mass_mₑ": 1.9, "effective_density_of_valence_states_at_300_K_per_cm3": 6.4e+19, "valence_top_at": "Γ", "distance_to_the_next_valence_band_eV": 0.57}, "structure": {"cell": {"a": 7.164, "b": 11.641, "c": 7.971}, "sites": [["Cs", "4d", 0, 0.1655, 0], ["Cs", "4e", 0.5, 0.1679, 0.3644], ["Au", "4c", 0.2563, 0, 0.6883], ["Bi", "2a", 0, 0, 0.433], ["Sb", "2b", 0.5, 0, 0.9387]], "relaxed_in": "r²SCAN+rVV10", "starting_structure": "a calculated one from the Open Quantum Materials Database"}, "ground_state": {"method": "r²SCAN+rVV10", "program": "dft", "energy_above_hull_meV_per_atom": 0, "magnetic_order": "none"}, "notes_on_the_results": {"notes": ["HSE06 puts the conduction bottom at zone-boundary point k = (0, 0.5, 0.5), so the electrons' masses may differ from these.", "The remaining notes are on the crystal's structure and ground state.", "Spin–orbit coupling narrows the gap in r²SCAN+rVV10 little, if at all. In our tests on such compounds of Pb, Bi or Po, that gap was typically 20 to 30% narrower than HSE06's, which may itself be too wide."]}, "run_times": {"this_property": ["r²SCAN+rVV10 single point with band energies (8 atoms, 36 k-points, bands at 39 k-points): 26 s on 4 vCPUs (Intel Xeon).", "r²SCAN+rVV10 single point with band energies, 5 runs (8 atoms, 36 k-points): from 18 s (bands at 105 k-points) to 45 s (bands at 320 k-points) on 16 vCPUs (Intel Xeon), summing to 2.4 min.", "BoltzTraP2, band interpolation and Boltzmann transport (8 atoms, 7 bands, 601 irreducible k-points): 15 s on 4 vCPUs (AMD EPYC).", "Together these used 42 vCPU-minutes."]}}